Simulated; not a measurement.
{"formula": "LiNbO3", "space_group": "R3c", "property": "point defect", "of": {"defect": "Ru on Nb's site"}, "method": {"name": "DD-RSH-CAM supercell at one k-point, with the atoms relaxed from where r²SCAN left them after a search in PBEsol, and corrected for its size, with r²SCAN's changes of energy in a larger supercell of 190 atoms", "program": "VASP 6.6.1, with our DFT code for the band gap and the permittivities, and pydefect 0.10.1 for the correction", "known_error": "Only four levels of V to Ni in semiconductors were checked, which were 0.5 eV from measured ones on average and up to 1.2; those tests had no larger supercell, no relaxation in the hybrid and no 4d or 5d guest. This method failed a later check on impurities of many sorts, though it would have passed without the cases in Ge. It missed 6 of 24 measured levels, and we allowed at most a fifth. With each missed one put at a band edge, it was off by 19% of the gap on average, and a guess of mid-gap by 28%. That leaves out 82 more, which it hadn't settled or hadn't been run for. Of the 17 in hosts other than Ge it missed 3, and was off by 14%, against that guess's 25%."}, "notes": ["Charges from +3 to −3 were calculated, in a supercell of 80 atoms whose images lie 10.3 Å apart. There, at one mean-value k-point, away from Γ, VASP relaxed 41 defect structures with PBEsol, and then, with r²SCAN, the best at each charge that the defect held. A relaxation stops, often at its first step in the second functional, once it is predicted to gain under 4 meV more in the first or 8 meV in the second, and that gain is counted. One that runs out of steps may have up to 50 meV left. The size correction (after Kumagai and Oba) uses a static permittivity of 24 to 39 by axis.", "Each charge's spin was chosen at a k-point that splits degenerate levels, and in PBEsol unless another came close there, so a higher one may be the true one. Only the nearest neighbours are listed, so longer bonds may be left out.", "The remaining notes are on the crystal's structure and ground state.", "In a wide-gap oxide of Ti, V, Nb, Ta, Mo or W, the gap in r²SCAN is typically 0 to 15% below the measured edge of absorption, by our tests."], "caution": "Some of these results are doubtful; see the notes after them.", "structure": {"cell": {"a": 5.137, "c": 13.885}, "sites": [["Li", "6a", 0, 0, 0], ["Nb", "6a", 0, 0, 0.2178], ["O", "18b", 0.0448, 0.3436, 0.2808]], "relaxed_in": "r²SCAN", "starting_structure": "a measured one from the Crystallography Open Database"}, "values": {"host_band_gap_eV": 6.21, "stable_charges": null, "transition_levels": [{"charges": "+2/+1", "above_valence_band_eV": null, "below_conduction_band_eV": null}, {"charges": "+1/0", "above_valence_band_eV": null, "below_conduction_band_eV": null}, {"charges": "0/-1", "above_valence_band_eV": null, "below_conduction_band_eV": null}, {"charges": "-1/-2", "above_valence_band_eV": null, "below_conduction_band_eV": null}, {"charges": "-2/-3", "above_valence_band_eV": null, "below_conduction_band_eV": null}]}, "ground_state": {"method": "r²SCAN", "program": "our DFT code", "energy_above_hull_meV_per_atom": 0, "magnetic_order": "none"}, "notes_on_the_results": {"notes": ["VASP then relaxed the perfect cell and seven of the defect's structures in DD-RSH-CAM, on the same lattice. The perfect cell's atoms moved by up to 0.04 Å, which gained 0.47 eV, and the defect's structures were given the same moves beforehand. The valence-band top is the perfect cell's highest level, moved by r²SCAN's step from its k-point to the true top. The gap of 6.21 eV is DD-RSH-CAM's by our DFT code on r²SCAN's structure, plus the 0.15 eV by which relaxing widened it at the cell's k-point. DD-RSH-CAM's share of exact exchange falls from 100% at short range to 20% at long range, which is the inverse of the crystal's electronic permittivity, and is half way between at 0.3 Å. Where a band edge is made of d levels whose shell isn't full, DD-RSH-CAM's gap can be far too wide: by 1 to 3 eV in the monoxides from MnO to NiO (Liu et al., 2020, J. Phys.: Condens. Matter 32, 015502). In our tests it is 0.7 eV too wide in TiO₂, whose shell is empty, and in LiCoO₂, whose cobalt has no moment, it is 6.5 eV where HSE06 gives 4.2.", "With r²SCAN, VASP also relaxed the states that are stable or nearly so in a larger supercell, of 190 atoms whose images lie 13.7 Å apart, and corrected them likewise. That changed their energies by +0.03 eV at +3, 0.00 eV at +2, 0.00 eV at +1, 0.00 eV at 0, +0.06 eV at −1, +0.06 eV at −2 and +0.06 eV at −3. DD-RSH-CAM wasn't run in that cell, and its energies at those charges are given the same changes.", "As the Fermi level rises through the gap, the defect's charge seems to go from +2 to +1, then 0, then −1, then −2, then −3. (+2/+1) isn't settled, and came out 1.94 eV above the valence-band top and 4.27 eV below the conduction-band bottom. (+1/0) isn't settled, and came out 2.10 eV above the valence-band top and 4.11 eV below the conduction-band bottom. (0/−1) isn't settled, and came out 3.41 eV above the valence-band top and 2.80 eV below the conduction-band bottom. (−1/−2) isn't settled, and came out 3.87 eV above the valence-band top and 2.33 eV below the conduction-band bottom. (−2/−3) isn't settled, and came out 4.79 eV above the valence-band top and 1.41 eV below the conduction-band bottom.", "Counting from the valence-band top, the study from r²SCAN's energies, in HSE06's gap of 5.0 eV, has (+3/+2) at 1.26 eV; (+2/+1) at 1.49 eV; (+1/0) at 1.71 eV; (0/−1) at 3.20 eV; (−1/−2) at 3.55 eV; (−2/−3) at 3.94 eV. That puts (+3/+2) 3.77 eV, (+2/+1) 3.54 eV, (+1/0) 3.32 eV, (0/−1) 1.84 eV, (−1/−2) 1.48 eV and (−2/−3) 1.09 eV below HSE06's conduction-band bottom.", "At a charge of −3, it has 6 O at 2.08 Å, where Nb had 6 O at 1.86 to 2.13 Å. At a charge of −2, with one unpaired electron and 91% of the atoms' spin on one Ru, it has 6 O at 2.01 to 2.04 Å, where Nb had 6 O at 1.86 to 2.13 Å. At a charge of −1, with two unpaired electrons and 83% of the atoms' spin on one Ru, it has 6 O at 1.87 to 2.04 Å, where Nb had 6 O at 1.86 to 2.13 Å. At a charge of 0, with three unpaired electrons and 75% of the atoms' spin on one Ru, it has 6 O at 1.85 to 2.03 Å, where Nb had 6 O at 1.86 to 2.13 Å. At a charge of +1, with two unpaired electrons and 56% of the atoms' spin on one Ru, it has 6 O at 1.82 to 2.04 Å, where Nb had 6 O at 1.86 to 2.13 Å.", "The defect's own relaxation in DD-RSH-CAM gained 0.27 eV at +3, 0.81 eV at +2, 0.39 eV at +1, 0.02 eV at 0, 0.03 eV at −1, 0.15 eV at −2 and 0.28 eV at −3.", "The following capture's numbers are only for information, and aren't settled, since its level isn't. At a charge of −1 the defect can capture a hole from the valence-band top, which frees 3.41 eV. The atoms then move, by 1.6 amu^½ Å in mass-weighted distance, and give 0.96 eV to phonons, so the emission peaks at 2.45 eV. Of that relaxation, 0.35 eV is the correction for the cell's size, mostly for the ions' polarisation beyond it. The motion and its forces are only those within the cell. By the forces that set off that motion, the phonons' mean energy is 87 meV, and so the Huang–Rhys factor is 11. That makes the band 0.68 eV wide at half its height in the cold, and 0.70 eV at 300 K. The two states' parabolas cross 1.6 eV up, which is the classical barrier to capture without light. Any error in DD-RSH-CAM's gap passes into these energies.", "Where Ru has a partly filled d or f shell, its levels are less sure, since its starting structures and spins come from semilocal functionals, and a hybrid too can misplace such a shell. At a charge of +2 the host's own atoms have taken moments in the hybrid, which the runs without spin lack. That can make it far too stable, so these levels and energies can't be trusted.", "The functionals r²SCAN and HSE06 agree that this defect can turn positive (a donor level) or negative (an acceptor level), and that it is stable at a charge of +3, +2, +1, 0, −1, −2 and −3. A level counts here however deep it is, and needn't dope the crystal. Further charges may be stable in each. The defect has no settled list of charges in DD-RSH-CAM. Of the levels that can be compared, (+3/+2) differs most: r²SCAN and HSE06 put it 25% and 15% of the way up their gaps, and differ by 10% of the gap. Levels that aren't settled in DD-RSH-CAM are left out of this comparison, and the functionals may differ more on those. These results aren't independent: each hybrid starts from r²SCAN's structures and spins and tries no other charge, and r²SCAN takes HSE06's band edges."]}, "run_times": {"this_property": ["Our DFT code, r²SCAN DFPT permittivity and Born charges with their ground state (10 atoms, 108 k-points, further k-points of its own for the field's response): 11 s on 4 vCPUs (Intel Xeon).", "Our DFT code, RPA@r²SCAN dielectric matrix at one q-point with its ground state (10 atoms, 4 k-points, 950 empty bands, 150 eV screening cutoff): 3 s on 16 vCPUs (AMD EPYC).", "Our DFT code, DD-RSH-CAM single point (10 atoms, 4×4×4 k-mesh): 25 s on 16 vCPUs (AMD EPYC).", "Our DFT code, DD-RSH-CAM's screened stand-in single point with band energies (10 atoms, 4×4×4 k-mesh, bands at 5 k-points): 25 s on 16 vCPUs (AMD EPYC).", "Our DFT code, r²SCAN single point (10 atoms, 108 k-points): 6 s on 4 vCPUs (AMD EPYC).", "Our DFT code, HSE06 single point with band energies (10 atoms, 4×4×4 k-mesh, bands at 5 k-points): 23 s on 16 vCPUs (AMD EPYC).", "Our DFT code, r²SCAN single point with band energies (10 atoms, 6×6×6 k-mesh, bands at 4 k-points): 8 s on 4 vCPUs (AMD EPYC).", "Our DFT code, r²SCAN DFPT Γ-point phonons, permittivity and Born charges with their ground state (10 atoms, 108 k-points, further k-points of its own for the field's response): 26 s on 4 vCPUs (AMD EPYC 9R45).", "pydefect, finite-size charge corrections, 57 runs: 2 to 3 s each on 4 vCPUs, summing to 2.0 min.", "Its runs, timed or not, include those on the perfect crystal, and the semilocal search for the defect's structures."]}}